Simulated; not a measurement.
{"formula": "Zr3RhPt2Zn3", "space_group": "P-62m", "property": "Bader charges", "method": {"name": "r²SCAN, with Bader's analysis of the density", "program": "our DFT code", "known_error": "In our tests on over 100 crystals, our DFT code's and VASP's mean charges of an element differed by 0.01 e in the median, and by about 0.3 e at most, in perchlorates, where our DFT code's match a calculation with all the electrons."}, "notes": ["A Bader charge is not an oxidation state: in a salt it's usually smaller, and in an alloy it also counts how the atoms share the space.", "Our own script averages the atoms' charges, and gives any maximum of the density on a bond between two like atoms of a non-metal or metalloid to those atoms.", "Electrons between the atoms, as in an electride, count as an atom's unless the density has a maximum there.", "The values leave out spin–orbit coupling."], "values": {"mean_charges_e": {"Zr": 1.7, "Rh": -1.14, "Pt": -1.89, "Zn": -0.07}, "mean_basin_volumes_Å3": {"Zr": 13.7, "Rh": 20.3, "Pt": 24.1, "Zn": 14.7}}, "structure": {"cell": {"a": 7.261, "c": 3.369}, "sites": [["Zr", "3f", 0.3874, 0, 0], ["Rh", "1a", 0, 0, 0], ["Pt", "2d", "1/3", "2/3", 0.5], ["Zn", "3g", 0.7272, 0, 0.5]], "relaxed_in": "r²SCAN", "starting_structure": "a calculated one from the Open Quantum Materials Database"}, "ground_state": {"method": "r²SCAN", "program": "our DFT code", "energy_above_hull_meV_per_atom": 34, "magnetic_order": "none"}, "repeats": [{"of": "Bader's analysis", "report": ["The program critic2 divided VASP's r²SCAN density of our DFT code's structure among the atoms by Bader's method.", "Bader charges, in e, as each element's mean: Zr +1.69, Rh −1.13, Pt −1.87 and Zn −0.06."]}], "run_times": {"this_property": ["Our DFT code, r²SCAN single point with Bader charges (9 atoms, 735 k-points): 22 s on 4 vCPUs (AMD EPYC)."]}}